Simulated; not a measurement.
{"material": "amorphous Ge₂₇As₂₄Se₂₉Te₂₀", "family": "infrared chalcogenide glasses", "design": {"base": "As", "second": "Ge", "second_percent": 27, "third": "Se", "third_percent": 29, "fourth": "Te", "fourth_percent": 20}, "nominal_atomic_percent": {"As": 24.0, "Ge": 27.0, "Se": 29.0, "Te": 20.0}, "method": "One cell of this glass, which learned potentials quenched from the melt and DFT then relaxed. One cell's values scatter about the glass's. The melts were cooled under a load, which was chosen to bring six trial glasses near their measured densities. So fast a quench leaves more disorder than a real glass has, and the composition may really crystallise or unmix. VASP then calculated the cells in r²SCAN+rVV10 at one k-point, without spin. A cell counts as relaxed if no force is over 0.15 eV/Å. A learned potential proposes how the ions follow a strain or a field, and directions in which it slides are pinned. That can leave one cell's modulus a fifth too high. The moduli are Voigt's averages, an upper bound. Neighbours are counted within 0.4 Å of the sum of their covalent radii but not across four-membered rings, and their means are over the atoms. The mean bond length averages each kind of bond's median. The formation energy is from the elements' crystals and molecules, whose runs had their own cutoff and k-meshes, with no correction. The electrons' responses are plain r²SCAN's. The spectrum is of independent electrons on a finer mesh, with the empty bands raised by HSE06's shift. Tauc's line is fitted where α is 100,000 to 400,000 per cm. The index is at 1550 nm, from that spectrum alone. The index leaves out the defects' absorption, below the Tauc gap or under 0.25 eV in r²SCAN. A nearly gapless cell's index can be a fifth from the others'.", "check_against_measurements": {"summary": "Against measurements on chalcogenide films and glasses, this method's mean error, and its root-mean-square error in a change, were: density 3% low and 4% (32 cases, and 1 with no value); Young's modulus 14% low and 20% (32 cases); index 7% high and 11% (18 cases); dielectric constant κ 4% high and 24% (8 cases, and 2 with no value); Tauc gap 22% low and 29% (27 cases). Over amorphous materials of all sorts, they were 1% high and 2% for 50 bond lengths, and 1% high and 13% for 53 coordination numbers. Between like materials the Tauc gap did no better than predicting no change. There were too few cases to judge dielectric constant κ. No formation energy or thermal conductivity was compared.", "properties": {"density": {"bar": "met", "least_change_taken_as_resolved": "10%"}, "Young's modulus": {"bar": "missed, with an error in a change of 20%, against a bar of 13% and 44% for predicting no change", "least_change_taken_as_resolved": "22%"}, "refractive index": {"bar": "missed, with an error in a change of 11%, against a bar of 3.5% and 22% for predicting no change", "least_change_taken_as_resolved": "13%"}, "mean bond length": {"bar": "missed, with an error in a change of 2.7% among films, against a bar of 2% and 22% for predicting no change", "least_change_taken_as_resolved": "4%"}, "mean coordination number": {"bar": "missed, with an error in a change of 13% (15% among films), against a bar of 10% and 69% for predicting no change", "least_change_taken_as_resolved": "17%"}}, "failed": {"Tauc gap, between like materials": "an error in a change of 29%, against a bar of 9% and 24% for predicting no change"}}, "atoms_in_the_cell": {"As": 24, "Ge": 27, "Se": 29, "Te": 20}, "density_g_per_cm3": 4.856, "youngs_modulus_gpa": 25.044, "mean_coordination": 2.8, "mean_bond_length_angstrom": 2.511, "formation_energy_ev_per_atom": -0.04, "static_dielectric_constant": 15.229, "refractive_index": 3.344, "tauc_gap_ev": 1.056, "bulk_modulus_gpa": 18.293, "shear_modulus_gpa": 9.846, "electronic_dielectric_constant": 10.215, "hse06_gap_between_levels_at_gamma_ev": 1.255, "failures": [], "structure_from_the_learned_potential": {"cubic_cell_side_angstrom": 14.25, "positions_angstrom": {"As": [[0.99, 1.947, 3.227], [4.912, 9.915, 12.864], [3.011, 1.695, 10.109], [13.77, 8.522, 4.467], [6.22, 11.868, 3.044], [4.18, 8.054, 11.468], [13.665, 2.251, 5.1], [0.849, 10.282, 3.321], [1.671, 7.829, 11.732], [6.16, 2.33, 4.966], [11.581, 2.492, 3.816], [7.491, 4.426, 4.725], [4.074, 9.235, 9.299], [4.341, 4.787, 13.748], [5.377, 6.368, 7.232], [3.196, 7.061, 8.384], [5.182, 3.096, 7.13], [7.562, 4.374, 2.281], [8.488, 6.641, 1.948], [8.671, 8.564, 5.384], [9.495, 11.015, 8.23], [7.096, 7.927, 3.582], [11.278, 10.773, 6.481], [9.933, 10.447, 4.378]], "Ge": [[9.601, 13.262, 11.788], [4.829, 1.116, 8.49], [10.857, 5.421, 8.652], [13.247, 0.109, 11.043], [6.114, 8.486, 8.146], [11.252, 0.079, 3.837], [0.468, 13.705, 3.04], [13.655, 8.033, 0.576], [11.767, 1.705, 13.741], [11.576, 8.847, 3.338], [0.824, 3.027, 13.911], [10.181, 8.902, 9.384], [1.543, 2.928, 8.582], [13.035, 4.31, 8.064], [5.123, 4.52, 1.878], [10.367, 0.475, 8.116], [8.286, 1.085, 5.454], [8.414, 2.467, 13.915], [4.248, 2.316, 14.093], [3.769, 12.011, 3.511], [6.2, 2.797, 11.247], [6.159, 9.643, 1.994], [12.634, 7.103, 11.088], [10.299, 5.975, 13.329], [7.91, 11.8, 13.971], [1.247, 11.928, 11.314], [5.78, 6.202, 4.834]], "Se": [[13.487, 2.684, 12.173], [2.353, 12.831, 1.74], [3.028, 9.885, 4.352], [3.888, 5.808, 3.491], [13.533, 1.98, 8.421], [0.265, 12.069, 4.81], [1.975, 5.139, 14.103], [8.057, 9.579, 0.53], [10.149, 12.602, 14.005], [7.482, 4.342, 12.514], [11.666, 7.598, 8.022], [12.512, 13.34, 2.065], [11.922, 9.557, 1.073], [1.037, 9.314, 13.54], [13.712, 2.851, 1.622], [8.914, 14.227, 3.408], [13.951, 12.786, 12.865], [6.221, 12.999, 0.914], [2.232, 1.196, 13.613], [7.021, 1.374, 9.513], [11.099, 5.06, 11.031], [1.454, 7.881, 6.941], [12.914, 6.189, 13.5], [4.704, 2.153, 2.152], [8.264, 13.707, 7.18], [5.679, 1.023, 12.746], [7.491, 12.138, 11.632], [10.913, 8.887, 11.634], [10.533, 3.769, 0.311]], "Te": [[7.956, 7.44, 9.812], [1.136, 10.36, 7.595], [9.85, 1.588, 11.605], [6.877, 10.273, 6.394], [8.312, 5.28, 7.987], [0.958, 13.509, 9.286], [2.721, 3.59, 6.285], [11.969, 13.418, 6.324], [11.211, 12.453, 9.841], [4.392, 12.942, 7.591], [4.112, 4.119, 10.472], [10.603, 6.373, 3.499], [10.25, 2.784, 6.097], [3.723, 12.105, 12.046], [0.318, 9.669, 10.21], [0.46, 6.89, 2.664], [3.642, 14.039, 5.158], [3.907, 8.986, 0.856], [13.707, 4.854, 5.573], [0.655, 5.152, 9.671]]}}, "structure_relaxed_by_dft": {"cubic_cell_side_angstrom": 14.327, "positions_angstrom": {"As": [[1.048, 1.938, 3.364], [4.913, 10.231, 12.945], [3.102, 1.675, 10.013], [13.944, 8.555, 4.569], [6.27, 11.737, 2.913], [4.503, 8.363, 11.431], [13.732, 2.213, 5.247], [0.896, 10.396, 3.452], [2.102, 7.756, 11.223], [6.316, 2.392, 4.636], [11.706, 2.587, 3.888], [7.678, 4.476, 4.526], [4.339, 9.408, 9.217], [4.33, 4.767, 13.605], [5.182, 6.523, 6.868], [2.98, 7.326, 8.948], [5.109, 2.975, 6.719], [7.699, 4.486, 2.081], [8.661, 6.804, 1.95], [9.187, 8.72, 5.796], [9.639, 10.986, 8.493], [7.307, 8.138, 3.54], [11.139, 10.059, 6.731], [10.143, 10.568, 4.517]], "Ge": [[9.745, 13.252, 11.807], [4.996, 1.185, 8.423], [10.488, 5.44, 8.797], [13.259, 0.239, 11.141], [6.271, 8.374, 8.106], [11.428, 0.142, 3.851], [0.542, 13.791, 3.128], [13.63, 8.211, 0.617], [11.79, 1.643, 13.884], [11.702, 8.896, 3.49], [0.862, 2.974, 14.011], [10.142, 8.823, 9.699], [1.505, 2.985, 8.605], [12.94, 4.406, 8.303], [5.24, 4.608, 1.67], [10.533, 0.612, 7.868], [8.373, 1.105, 5.263], [8.427, 2.409, 14.025], [4.282, 2.309, 14.019], [3.856, 12.043, 3.461], [6.273, 2.79, 11.272], [6.128, 9.494, 1.843], [12.643, 7.029, 11.347], [10.353, 5.939, 13.499], [7.931, 11.815, 13.947], [1.164, 12.128, 11.553], [6.014, 6.312, 4.565]], "Se": [[13.486, 2.769, 12.361], [2.385, 12.92, 1.757], [3.114, 9.965, 4.418], [4.029, 5.77, 3.368], [13.582, 2.055, 8.491], [0.387, 12.226, 4.948], [1.965, 5.101, 14.028], [7.982, 9.554, 0.294], [10.17, 12.608, 14.078], [7.521, 4.306, 12.577], [11.825, 7.51, 8.543], [12.705, 13.476, 2.073], [11.865, 9.646, 1.26], [0.78, 9.477, 13.686], [13.899, 2.841, 1.688], [9.105, 0.079, 3.22], [13.937, 13.052, 13.043], [6.273, 13.017, 0.869], [2.272, 1.163, 13.571], [7.189, 1.514, 9.454], [11.091, 5.012, 11.217], [1.266, 7.998, 7.408], [12.879, 6.193, 13.857], [4.871, 2.212, 1.974], [8.33, 13.909, 7.04], [5.732, 0.969, 12.691], [7.585, 12.218, 11.602], [10.894, 8.802, 11.938], [10.547, 3.664, 0.409]], "Te": [[7.955, 7.344, 9.864], [0.868, 10.452, 8.042], [9.932, 1.541, 11.723], [7.135, 10.241, 6.546], [6.737, 4.691, 7.883], [0.88, 13.584, 9.436], [2.459, 3.971, 6.294], [12.108, 13.578, 6.209], [11.432, 12.412, 9.958], [4.42, 13.12, 7.505], [4.099, 4.07, 10.596], [10.753, 6.411, 3.552], [10.248, 2.849, 6.06], [3.66, 12.369, 12.146], [0.297, 9.73, 10.777], [0.509, 7.056, 2.651], [3.798, 14.176, 5.025], [3.83, 9.038, 0.677], [14.027, 4.835, 5.767], [0.629, 5.082, 9.897]]}}, "run_times": ["melt and quench on a learned NEP in LAMMPS, and an anneal on PET-MAD-S 1.6, 6 runs (100 atoms): 725 to 911 s each on 4 vCPUs (Intel Xeon).", "r²SCAN+rVV10 relaxation in VASP, 6 runs (100 atoms): 495 to 1,409 s each on 16 vCPUs (AMD EPYC, Intel Xeon).", "r²SCAN response to a field in VASP, 4 runs (100 atoms): 2,068 to 3,346 s each on 16 vCPUs (AMD EPYC, Intel Xeon).", "r²SCAN+rVV10 force constants in VASP, 4 runs (100 atoms): 543 to 619 s each on 16 vCPUs (AMD EPYC, Intel Xeon).", "r²SCAN+rVV10 elastic constants in VASP, 6 runs (100 atoms): 649 to 1,136 s each on 16 vCPUs (AMD EPYC, Intel Xeon).", "HSE06 levels in VASP, 4 runs (100 atoms): 192 to 287 s each on 16 vCPUs (AMD EPYC).", "r²SCAN optical spectrum in VASP, 4 runs (100 atoms): 485 to 1,400 s each on 16 vCPUs (AMD EPYC, Intel Xeon)."]}